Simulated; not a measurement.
{"formula": "PbAcO2F", "space_group": "P2_1/m", "property": "Bader charges", "method": {"name": "r²SCAN, with Bader's analysis of the density", "program": "our DFT code", "known_error": "In our tests on over 100 crystals, our DFT code's and VASP's mean charges of an element differed by 0.01 e in the median, and by about 0.3 e at most, in perchlorates, where our DFT code's match a calculation with all the electrons."}, "notes": ["Sites are numbered by element in the order of the structure's list, and are given only where an element's atoms differ by 0.05 e or more.", "A Bader charge is not an oxidation state: in a salt it's usually smaller, and in an alloy it also counts how the atoms share the space.", "Our own script averages the atoms' charges, and gives any maximum of the density on a bond between two like atoms of a non-metal or metalloid to those atoms.", "The values leave out spin–orbit coupling.", "The remaining notes are on the crystal's structure and ground state.", "The gap in r²SCAN is typically 20 to 30% too narrow, by our tests."], "values": {"mean_charges_e": {"Pb": 1.25, "Ac": 2.32, "O": -1.35, "F": -0.87}, "charges_of_unlike_sites_e": {"O1": -1.41, "O2": -1.3}, "mean_basin_volumes_Å3": {"Pb": 32.2, "Ac": 23.2, "O": 16.1, "F": 17.7}}, "structure": {"cell": {"a": 7.047, "b": 4.103, "c": 8.015, "beta": 111.72}, "sites": [["Pb", "2e", 0.2345, 0.25, 0.043], ["Ac", "2e", 0.7535, 0.25, 0.5531], ["O", "2e", 0.3846, 0.25, 0.3598], ["O", "2e", 0.8844, 0.25, 0.8843], ["F", "2e", 0.1393, 0.25, 0.5969]], "relaxed_in": "r²SCAN", "starting_structure": "a calculated one from the Alexandria database"}, "ground_state": {"method": "r²SCAN", "program": "our DFT code", "energy_above_hull_meV_per_atom": 72, "magnetic_order": "none"}, "notes_on_the_results": {"notes": ["The basins leave out 2% of the cell, where the density is under 0.001 electrons per bohr³."]}, "run_times": {"this_property": ["Our DFT code, r²SCAN single point with Bader charges (10 atoms, 180 k-points): 63 s on 4 vCPUs (Intel Xeon)."]}}